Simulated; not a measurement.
{"series": "Loss of OH2 from MH3(OH2) as a neutral molecule, in the gas", "what_changes": "the central atom, M", "about": "These values are gathered from the members' own records, and the series may have further members that aren't given here. A pair of members is compared in the methods that have both. The methods disagree on it if two put it in opposite orders, each by more than any stated margin, and it's otherwise too close to tell if one is within that margin. Signs are counted likewise. A percentage is null where the mean size is within the margin. Agreement between methods doesn't show that they're right.", "quantities": [{"quantity": "the reaction's enthalpy at 298 K, in kJ/mol", "methods_and_checks": ["Single points, in Gaussian bases, on PBE0-D3(BJ) structures, with shared vibrational and spin–orbit terms. CCSD(T) is in a triple-zeta basis, with MP2's correction to quadruple zeta. A member may never have been made. The check that follows covers only the members that are marked as within it. On 25 measured binding enthalpies of neutral ligands (mostly CO on transition metals, and amines and ethers on group 13), ωB97M-V is off by a mean of 13 kJ/mol (12%), and misses the marks that were set beforehand."], "members": [{"member": "BH3(OH2)", "note": "It's within the check.", "ωB97M-V": 51.5, "PBE0-D3(BJ)": 59.0, "r²SCAN-D4": 58.6, "ωB97M(2)": 50.3, "CCSD(T)": 46.4}, {"member": "AlH3(OH2)", "note": "It's within the check.", "ωB97M-V": 76.9, "PBE0-D3(BJ)": 78.0, "r²SCAN-D4": 82.2, "ωB97M(2)": 75.4, "CCSD(T)": 75.7}, {"member": "GaH3(OH2)", "note": "It's within the check.", "ωB97M-V": 47.1, "PBE0-D3(BJ)": 47.4, "r²SCAN-D4": 53.3, "ωB97M(2)": 48.2, "CCSD(T)": 47.2}, {"member": "InH3(OH2)", "note": "It's within the check.", "ωB97M-V": 44.2, "PBE0-D3(BJ)": 42.2, "r²SCAN-D4": 47.9, "ωB97M(2)": 44.6, "CCSD(T)": 42.5}], "agreement": {"margin": 4.0, "all methods": {"on_each_member's_sign": {"agree": 4, "disagree": 0}, "on_each_pair's_order": {"agree": 3, "disagree": 0, "too_close_to_tell": 3}}, "PBE0-D3(BJ) against ωB97M-V": {"on_each_member's_sign": {"agree": 4, "disagree": 0}, "on_each_pair's_order": {"agree": 5, "disagree": 0, "too_close_to_tell": 1}, "mean_difference": 1.72, "mean_absolute_difference_as_percent_of_the_mean_size": 5.0, "mean_absolute_difference_in_changes_between_members_as_percent_of_their_mean_size": 28.6}, "r²SCAN-D4 against ωB97M-V": {"on_each_member's_sign": {"agree": 4, "disagree": 0}, "on_each_pair's_order": {"agree": 5, "disagree": 0, "too_close_to_tell": 1}, "mean_difference": 5.57, "mean_absolute_difference_as_percent_of_the_mean_size": 10.2, "mean_absolute_difference_in_changes_between_members_as_percent_of_their_mean_size": 10.8}, "ωB97M(2) against ωB97M-V": {"on_each_member's_sign": {"agree": 4, "disagree": 0}, "on_each_pair's_order": {"agree": 4, "disagree": 0, "too_close_to_tell": 2}, "mean_difference": -0.3, "mean_absolute_difference_as_percent_of_the_mean_size": 1.9, "mean_absolute_difference_in_changes_between_members_as_percent_of_their_mean_size": 9.2}, "CCSD(T) against ωB97M-V": {"on_each_member's_sign": {"agree": 4, "disagree": 0}, "on_each_pair's_order": {"agree": 3, "disagree": 0, "too_close_to_tell": 3}, "mean_difference": -1.98, "mean_absolute_difference_as_percent_of_the_mean_size": 3.7, "mean_absolute_difference_in_changes_between_members_as_percent_of_their_mean_size": 15.7}}}, {"quantity": "the length of the bond that breaks, in Å", "methods_and_checks": ["Relaxed in PBE0-D3(BJ), in the DFT code. On 33 measured gas-phase bond lengths, PBE0-D3(BJ) is off by a mean of 0.009 Å (0.5%), and passes the marks that were set beforehand."], "members": [{"member": "BH3(OH2)", "PBE0-D3(BJ)": 1.691}, {"member": "AlH3(OH2)", "PBE0-D3(BJ)": 2.033}, {"member": "GaH3(OH2)", "PBE0-D3(BJ)": 2.212}, {"member": "InH3(OH2)", "PBE0-D3(BJ)": 2.441}]}]}